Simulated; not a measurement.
{"formula": "Ba2AgIn3Ga4", "space_group": "P-4m2", "property": "relaxed structure and formation energy", "method": {"name": "r²SCAN", "program": "dft", "known_error": "On alloys and other crystals with few anions or none in our tests, it missed measured formation enthalpies by 0.05 eV per atom and volumes by 1.5% on average. Its competing phases and elements may have used any of our builds. Put on one zero, their energies agreed within 0.13 meV per atom in nine of ten, but about one magnetic run in fifty ended in another state."}, "notes": ["A learned potential took the relaxation's first steps, and DFT finished it. No distortion of lower symmetry was looked for, except any that an order of spins or orbitals brings, so the crystal may be unstable against one.", "The hull is built from a list of measured and predicted phases of these elements, in the same method. Most of those were relaxed by a learned potential and then loosely by DFT, which in a few left the potential's cell as it was.", "In our tests the cohesive energies of 22 transition metals missed by 0.4 eV per atom on average, and a compound carries its elements' errors in proportion.", "The states at the Fermi level are averaged over about 0.1 eV.", "A label such as In1 counts that element's sites, in the structure's order.", "The formation energy is relative to bcc Ba, fcc Ag, tetragonal In and α-Ga.", "Our list of phases has no other structure of this formula, so none was compared."], "values": {"formation_energy_eV_per_atom": -0.447, "energy_above_hull_meV_per_atom": 43, "cohesive_energy_eV_per_atom": 3.0, "band_gap_eV": 0.0, "states_at_fermi_level_per_eV_per_atom": 0.33, "unenhanced_sommerfeld_coefficient_mJ_per_K2_per_mol_of_atoms": 0.78, "density_g_per_cm3": 6.55, "volume_Å3_per_atom": 25.49, "magnetic_order": "none", "dimensions_of_bonding": 3, "is_polar": false, "nearest_neighbours_Å": {"In–Ga": 2.76, "Ag–Ga": 2.77, "Ba–In": 3.6}, "neighbours": {"Ba": "6 In (4 at 3.60 and 2 at 3.71 Å), 8 Ga (4 at 3.63 and 4 at 3.69 Å) and 2 Ag at 3.71 Å", "Ag": "4 Ga at 2.77 Å, 4 In at 3.34 Å and 4 Ba at 3.71 Å [distorted cuboctahedron]", "In1": "4 Ga at 2.77 Å, 4 Ag at 3.34 Å and 4 Ba at 3.71 Å [distorted cuboctahedron]", "In2": "5 Ga (1 at 2.76 and 4 at 2.80 Å) and 4 Ba at 3.60 Å", "Ga1 and Ga2": "4 In at 2.80 Å, 4 Ga at 3.34 Å and 4 Ba at 3.69 Å", "Ga3": "3 In (1 at 2.76 and 2 at 2.77 Å), 2 Ag at 2.77 Å and 4 Ba at 3.63 Å"}, "lowest_mixture_of_other_formulas": [{"formula": "BaGa4", "space_group": "I4/mmm", "share_of_atoms": 0.5, "formation_energy_eV_per_atom": -0.509, "structure_is_from": "the Materials Project"}, {"formula": "BaAgIn3", "space_group": "I4mm", "share_of_atoms": 0.5, "formation_energy_eV_per_atom": -0.47, "structure_is_from": "OQMD"}], "energy_above_that_mixture_meV_per_atom": 43}, "structure": {"cell": {"a": 4.728, "c": 11.402}, "sites": [["Ba", "2g", 0, 0.5, 0.2511], ["Ag", "1a", 0, 0, 0], ["In", "1b", 0.5, 0.5, 0], ["In", "2g", 0, 0.5, 0.6313], ["Ga", "1c", 0.5, 0.5, 0.5], ["Ga", "1d", 0, 0, 0.5], ["Ga", "2g", 0, 0.5, 0.873]], "relaxed_in": "r²SCAN", "before_relaxation": {"source": "a calculated one from the Alexandria database", "space_group": "P-4m2", "cell": {"a": 4.784, "c": 11.454}, "sites": [["Ba", "2g", 0, 0.5, 0.2527], ["Ag", "1a", 0, 0, 0], ["In", "1b", 0.5, 0.5, 0], ["In", "2g", 0, 0.5, 0.6309], ["Ga", "1c", 0.5, 0.5, 0.5], ["Ga", "1d", 0, 0, 0.5], ["Ga", "2g", 0, 0.5, 0.8719]]}}, "notes_on_the_results": {"notes": ["No moments survive from a start with parallel spins."]}, "run_times": {"relaxation_and_ground_state": ["The learned potential PET-MAD, first guess at the structure, which DFT may not use (10 atoms): 13 s on 4 vCPUs (Intel Xeon).", "r²SCAN single point, 4 runs (10 atoms): from 16 s (32 k-points, spin-polarised) to 29 s (128 k-points, spin-polarised, light settings) on 4 vCPUs (AMD EPYC), summing to 88 s.", "r²SCAN relaxation (10 atoms, 144 k-points, 4 steps): 18 s on 4 vCPUs (AMD EPYC).", "r²SCAN relaxation (10 atoms, 384 k-points, 4 steps): 18 s on 16 vCPUs (Intel Xeon).", "r²SCAN single point with band energies (10 atoms, 196 k-points, bands at 101 k-points): 16 s on 16 vCPUs (AMD EPYC).", "Together these used 17 vCPU-minutes."]}}